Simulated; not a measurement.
{"formula": "LaNi2Ir", "space_group": "R3m", "property": "Mössbauer parameters", "of": {"nucleus": "193Ir"}, "method": {"name": "r²SCAN", "program": "dft", "known_error": "These runs use's own PAW data, which differ from the ground state's."}, "notes": ["Spin–orbit coupling is left out, which can move the gradients at and beside Ir. In our tests it moved some heavy elements' by next to nothing, and Bi's in Bi₂Se₃ by over half."], "structure": {"cell": {"a": 4.234, "c": 14.585}, "sites": [["La", "3a", 0, 0, 0], ["Ni", "3a", 0, 0, 0.1814], ["Ni", "3a", 0, 0, 0.4886], ["Ir", "3a", 0, 0, 0.8132]], "relaxed_in": "r²SCAN", "starting_structure": "a calculated one from the Alexandria database"}, "values": {"sites": {"Ir": {"isomer_shift_mm_per_s": 2.12, "quadrupole_splitting_mm_per_s": 4.73, "Vzz_1e21_V_per_m2": 30.7, "asymmetry": 0, "Vzz_axis": "along c (towards a neighbouring La)"}}}, "ground_state": {"method": "r²SCAN", "program": "dft", "energy_above_hull_meV_per_atom": 80, "magnetic_order": "none"}, "notes_on_the_results": {"notes": ["The parameters are for atoms at rest. Velocities are for the γ ray of 73 keV. The splitting has the sign of eQVzz, for the ground level's tabulated quadrupole moment Q of +751 mb (Stone, IAEA, INDC(NDS)-0833, 2021).", "By Löwdin's projections in the DFT code, Ir's d orbitals hold 8.07 electrons, and dxy + dx²−y² − (dxz + dyz)/2 − dz² is −0.31, with z along the axis of Vzz. These counts move charge from anions to cations, so they compare only between sites with like neighbours, and to about 0.03 electron. A positive imbalance makes Vzz more positive, but uneven p orbitals, which aren't counted, often outweigh it.", "The isomer shift is against Ir metal, from the density at the nucleus by a straight line that is fitted to the measured shifts of 7 sites. So few sites make the known error itself unsure, and five of them are complex ions, which we calculated in salts of our own choice."]}, "run_times": {"this_property": ["r²SCAN single point with electric field gradients (4 atoms, 15,680 k-points): 6.4 min on 4 vCPUs (Intel Xeon).", "r²SCAN single point with electric field gradients on a coarser k-mesh as a check (4 atoms, 5,600 k-points): 2.6 min on 4 vCPUs (Intel Xeon).", "r²SCAN single point (4 atoms, 3,125 k-points): 65 s on 4 vCPUs (Intel Xeon).", "Together these used 40 vCPU-minutes."]}}